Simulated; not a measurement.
{"formula": "Zr2Pd3Au2", "space_group": "C2/m", "property": "Mössbauer parameters", "of": {"nucleus": "197Au"}, "method": {"name": "r²SCAN", "program": "dft", "known_error": "Those of linear gold(I) were 11 to 38% too small, and those of square-planar gold(III) up to 1.9 mm/s off, most of all where the measured one is near zero."}, "notes": ["Spin–orbit coupling is left out, which can move the gradients at and beside Au. In our tests it moved some heavy elements' by next to nothing, and Bi's in Bi₂Se₃ by over half.", "Where the asymmetry is near 1, the signs and Vzz's axis say little.", "The line was fitted to shifts from −1.47 to +2.45 mm/s, so one outside that range may be further off."], "structure": {"cell": {"a": 9.261, "b": 3.914, "c": 6.659, "beta": 95.93}, "sites": [["Zr", "4i", 0.419, 0, 0.2596], ["Pd", "2a", 0, 0, 0], ["Pd", "4i", 0.2893, 0, 0.8622], ["Au", "4i", 0.1384, 0, 0.4252]], "relaxed_in": "r²SCAN", "starting_structure": "a calculated one from the Alexandria database"}, "values": {"sites": {"Au": {"isomer_shift_mm_per_s": null, "quadrupole_splitting_mm_per_s": 0.68, "Vzz_1e21_V_per_m2": 5.62, "asymmetry": 0.93, "Vzz_axis": "along b"}}}, "ground_state": {"method": "r²SCAN", "program": "dft", "energy_above_hull_meV_per_atom": 18, "magnetic_order": "none"}, "notes_on_the_results": {"notes": ["The parameters are for atoms at rest. Velocities are for the γ ray of 77.3 keV. The splitting has the sign of eQVzz, for the ground level's tabulated quadrupole moment Q of +547 mb (Stone, IAEA, INDC(NDS)-0833, 2021).", "At Au the isomer shift comes out as +3.56 mm/s.", "By Löwdin's projections in the DFT code, Au's d orbitals hold 9.57 electrons, and dxy + dx²−y² − (dxz + dyz)/2 − dz² is +0.01, with z along the axis of Vzz. These counts move charge from anions to cations, so they compare only between sites with like neighbours, and to about 0.03 electron. A positive imbalance makes Vzz more positive, but uneven p orbitals, which aren't counted, often outweigh it.", "The isomer shift is against a source in Pt, from the density at the nucleus by a straight line that is fitted to the measured shifts of 12 sites. It misses those by nearly a fifth of their range, so the shift isn't given as a value."]}, "run_times": {"this_property": ["r²SCAN single point with electric field gradients (7 atoms, 3,600 k-points): 38 s on 16 vCPUs (Intel Xeon).", "r²SCAN single point with electric field gradients on a coarser k-mesh as a check (7 atoms, 1,620 k-points): 2.0 min on 4 vCPUs (Intel Xeon).", "r²SCAN single point (7 atoms, 784 k-points): 15 s on 16 vCPUs (AMD EPYC).", "Together these used 22 vCPU-minutes."]}}